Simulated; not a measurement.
{"material": "amorphous Mg₀.₆Al₀.₄O₁.₂ on InGaP₂", "family": "amorphous insulators on silicon, germanium and other cubic channels", "design": {"channel": "InGaP2", "host": "Mg", "guest": "Al", "share": 0.4, "nitrogen": 0}, "what": "one cell of amorphous Mg₀.₆Al₀.₄O₁.₂", "formula": "Al24Mg36O72", "method": "Quenched from the melt with the learned potential PET-MAD, which also gave the vibrations, and relaxed with its cell in r²SCAN (our DFT code). The gap with vibrations is from one snapshot, so its difference from the gap at rest is noisy. A gap is at Γ. It passes over one filled level for every 20 anions, and up to as many empty ones that are spread over fewer than ten atoms. The optical permittivity is from r²SCAN in VASP.", "check_against_measurements": {"summary": "This method failed its check, against internal photoemission from one group on 12 channels and photoemission from seven groups on silicon. Between channels, a change in the insulator's conduction edge over the channel's valence edge was 0.68 eV off (root mean square), where 0.5 was allowed and predicting no change gives 0.70. A change of insulator was 0.69 eV off for electrons, against 0.64, and 0.87 for holes, against 0.92. Without silica, both were about twice as far off as predicting no change. Against internal photoemission, the conduction edges of insulators other than silica lay 0.5 eV too low on silicon, on average, and 0.5 eV too high on germanium. Barriers for holes were 0.7 eV too high on average, and Al₂O₃'s and HfO₂'s on silicon 0.9 to 2.3 eV too high. Nine of the alloy channels weren't compared, SiGe among them. The channel's gap, which the barrier for electrons subtracts, is unchecked, as are the density, the permittivity and the bonds.", "properties": {}}, "caveats": ["By our own rule, a cell is partly crystallised if its cations' strongest Bragg peak is over half a perfect crystal's. Glassy ones have 0.15 to 0.4 of it, and some lie between.", "The hybrid's gaps of these glasses can miss those of real films by about 2 eV either way. Silica's is 9.9 eV against a measured 8.9 (Afanas'ev and Stesmans, 2000)."], "quench_ps": 14.4, "partly_crystallised": false, "density_g_cm3": 2.761, "optical_permittivity_zz": 2.678, "gap_ev": {"r2scan": 3.643, "hse06": 4.678, "dielectric_dependent_pbe0": 6.599, "dielectric_dependent_pbe0_with_vibrations": 6.393}, "cations": {"Al": {"anions_around": 4.0, "median_bond_angstrom": 1.766}, "Mg": {"anions_around": 4.528, "median_bond_angstrom": 2.019}}, "largest_force_left_ev_angstrom": 0.028, "structure_from_learned_potential": {"lattice_angstrom": [[11.729, 0.0, 0.0], [0.0, 11.729, 0.0], [0.0, 0.0, 11.729]], "sites_fractional": [["Al", 0.6668, 0.9713, 0.248], ["Al", 0.9891, 0.256, 0.8691], ["Mg", 0.8958, 0.7103, 0.8466], ["O", 0.2926, 0.714, 0.0303], ["O", 0.7872, 0.1635, 0.0904], ["Al", 0.8142, 0.2517, 0.7413], ["Mg", 0.4343, 0.1533, 0.8355], ["Al", 0.299, 0.9642, 0.8658], ["Mg", 0.1817, 0.3448, 0.6364], ["O", 0.3189, 0.8671, 0.3799], ["O", 0.1365, 0.6454, 0.7938], ["Al", 0.6426, 0.1953, 0.1208], ["O", 0.3411, 0.1228, 0.3028], ["O", 0.5323, 0.2012, 0.6889], ["O", 0.3811, 0.9175, 0.1529], ["O", 0.4679, 0.4157, 0.8109], ["O", 0.1767, 0.0011, 0.2146], ["O", 0.6043, 0.9496, 0.7239], ["Mg", 0.3701, 0.3226, 0.0883], ["Mg", 0.8602, 0.5109, 0.2557], ["Al", 0.2919, 0.8351, 0.6314], ["O", 0.7667, 0.3682, 0.6651], ["Mg", 0.6432, 0.5798, 0.161], ["O", 0.8471, 0.7898, 0.7032], ["O", 0.0038, 0.9, 0.373], ["Al", 0.4383, 0.2126, 0.5678], ["Mg", 0.1468, 0.7417, 0.9236], ["O", 0.956, 0.4713, 0.4311], ["O", 0.425, 0.0172, 0.9354], ["Mg", 0.2361, 0.0811, 0.6315], ["O", 0.1832, 0.9311, 0.616], ["Mg", 0.0293, 0.7361, 0.3438], ["O", 0.6603, 0.4984, 0.8082], ["Al", 0.2081, 0.6039, 0.6732], ["Mg", 0.0064, 0.6826, 0.109], ["Mg", 0.5898, 0.3697, 0.703], ["Mg", 0.2333, 0.8551, 0.1026], ["Mg", 0.0038, 0.3122, 0.3509], ["O", 0.1953, 0.3823, 0.8014], ["O", 0.905, 0.6821, 0.2462], ["Al", 0.6379, 0.0837, 0.6606], ["Al", 0.0478, 0.5695, 0.4952], ["O", 0.6328, 0.2119, 0.2675], ["O", 0.785, 0.803, 0.4512], ["Mg", 0.6659, 0.5383, 0.4723], ["Al", 0.8431, 0.7244, 0.5707], ["O", 0.1835, 0.9135, 0.9483], ["O", 0.1363, 0.6165, 0.3826], ["O", 0.5565, 0.9729, 0.3471], ["Mg", 0.1769, 0.1708, 0.2395], ["Mg", 0.8255, 0.976, 0.4601], ["Mg", 0.7895, 0.1236, 0.93], ["O", 0.1043, 0.791, 0.1925], ["Al", 0.3136, 0.9752, 0.2766], ["Mg", 0.0788, 0.5022, 0.8678], ["Al", 0.3932, 0.5229, 0.273], ["O", 0.9806, 0.7842, 0.9739], ["Al", 0.7836, 0.5129, 0.7295], ["O", 0.7089, 0.6081, 0.323], ["O", 0.7358, 0.1297, 0.7639], ["Mg", 0.8543, 0.4377, 0.9728], ["O", 0.7518, 0.7645, 0.9199], ["O", 0.3895, 0.0737, 0.5556], ["Al", 0.05, 0.9257, 0.2346], ["O", 0.5959, 0.0411, 0.1226], ["O", 0.9446, 0.0198, 0.5699], ["Mg", 0.7595, 0.8965, 0.7965], ["O", 0.4903, 0.6182, 0.2209], ["O", 0.3491, 0.5555, 0.6764], ["Al", 0.4974, 0.8434, 0.7226], ["Al", 0.3309, 0.3924, 0.8659], ["O", 0.3587, 0.2592, 0.9292], ["Mg", 0.2818, 0.7006, 0.4179], ["Al", 0.4883, 0.9554, 0.0547], ["O", 0.0146, 0.3734, 0.9571], ["O", 0.9976, 0.1901, 0.2268], ["O", 0.7129, 0.3839, 0.4128], ["Mg", 0.0544, 0.3162, 0.1085], ["O", 0.1734, 0.3179, 0.3418], ["O", 0.9049, 0.2386, 0.4751], ["O", 0.5462, 0.4879, 0.5855], ["O", 0.2637, 0.5432, 0.2035], ["Mg", 0.575, 0.3501, 0.3297], ["O", 0.9473, 0.9738, 0.1327], ["O", 0.5416, 0.8244, 0.0125], ["O", 0.4393, 0.8238, 0.5861], ["O", 0.3427, 0.3355, 0.5701], ["O", 0.9602, 0.2333, 0.7166], ["O", 0.4264, 0.3772, 0.2521], ["Mg", 0.5729, 0.4419, 0.9488], ["Mg", 0.7428, 0.1996, 0.406], ["O", 0.2278, 0.7149, 0.5757], ["O", 0.3709, 0.5444, 0.4221], ["Mg", 0.3314, 0.2882, 0.3735], ["Mg", 0.0139, 0.9717, 0.9606], ["Mg", 0.2108, 0.186, 0.9426], ["O", 0.5686, 0.2957, 0.0411], ["O", 0.4936, 0.2541, 0.4386], ["O", 0.7834, 0.5835, 0.5931], ["Mg", 0.1412, 0.4777, 0.2889], ["Mg", 0.8427, 0.3904, 0.5142], ["O", 0.6967, 0.0871, 0.5259], ["O", 0.1241, 0.4998, 0.602], ["O", 0.8456, 0.9742, 0.918], ["O", 0.7914, 0.0513, 0.303], ["O", 0.8342, 0.2827, 0.8867], ["Mg", 0.4488, 0.707, 0.0886], ["O", 0.2103, 0.2532, 0.0998], ["Mg", 0.4499, 0.9325, 0.4669], ["Mg", 0.5044, 0.1272, 0.3328], ["O", 0.2733, 0.0947, 0.7958], ["Al", 0.7788, 0.7411, 0.31], ["Al", 0.6116, 0.7211, 0.9275], ["O", 0.7311, 0.8414, 0.2048], ["O", 0.0486, 0.1376, 0.9308], ["Mg", 0.5055, 0.5701, 0.7438], ["O", 0.1334, 0.1966, 0.5776], ["O", 0.7747, 0.4936, 0.106], ["Al", 0.9892, 0.1606, 0.5781], ["O", 0.3508, 0.8584, 0.7734], ["Al", 0.3984, 0.4803, 0.5558], ["Al", 0.2464, 0.5735, 0.0597], ["Mg", 0.0457, 0.8908, 0.5394], ["O", 0.0009, 0.4292, 0.2149], ["O", 0.3315, 0.4702, 0.9951], ["Al", 0.884, 0.1017, 0.1887], ["O", 0.5674, 0.6019, 0.0067], ["O", 0.9847, 0.7067, 0.5207], ["O", 0.5511, 0.7225, 0.7888], ["O", 0.1051, 0.5869, 0.0157], ["O", 0.8957, 0.5389, 0.8267], ["Mg", 0.8273, 0.8591, 0.0435]]}, "structure_after_r2scan": {"lattice_angstrom": [[11.998, -0.026, 0.019], [-0.026, 11.569, 0.02], [0.019, 0.02, 11.59]], "sites_fractional": [["Al", 0.6656, 0.965, 0.251], ["Al", 0.9826, 0.2548, 0.8678], ["Mg", 0.8901, 0.715, 0.8447], ["O", 0.2854, 0.7206, 0.036], ["O", 0.7969, 0.1628, 0.0949], ["Al", 0.8171, 0.2481, 0.7335], ["Mg", 0.4759, 0.1839, 0.8866], ["Al", 0.3051, 0.9814, 0.8685], ["Mg", 0.1872, 0.3399, 0.6416], ["O", 0.3165, 0.8695, 0.3829], ["O", 0.1499, 0.641, 0.8022], ["Al", 0.6526, 0.1808, 0.1123], ["O", 0.3368, 0.1273, 0.3043], ["O", 0.5407, 0.2017, 0.686], ["O", 0.3784, 0.9288, 0.1544], ["O", 0.478, 0.4014, 0.8181], ["O", 0.176, 0.0028, 0.216], ["O", 0.6062, 0.9485, 0.724], ["Mg", 0.3246, 0.3524, 0.1078], ["Mg", 0.8466, 0.5035, 0.2409], ["Al", 0.2952, 0.8414, 0.6346], ["O", 0.7682, 0.3668, 0.6591], ["Mg", 0.6353, 0.5836, 0.156], ["O", 0.8462, 0.7944, 0.7], ["O", 0.0075, 0.8986, 0.376], ["Al", 0.4417, 0.2078, 0.5716], ["Mg", 0.1467, 0.7534, 0.9204], ["O", 0.9699, 0.4627, 0.4437], ["O", 0.4323, 0.0253, 0.9391], ["Mg", 0.2357, 0.0846, 0.6382], ["O", 0.1826, 0.9316, 0.6221], ["Mg", 0.027, 0.7323, 0.3446], ["O", 0.6627, 0.4971, 0.8005], ["Al", 0.2194, 0.6023, 0.68], ["Mg", 0.0036, 0.6933, 0.1051], ["Mg", 0.596, 0.3665, 0.697], ["Mg", 0.2332, 0.8655, 0.1028], ["Mg", 0.0049, 0.306, 0.3576], ["O", 0.2057, 0.3686, 0.812], ["O", 0.9039, 0.6764, 0.2425], ["Al", 0.6381, 0.0831, 0.6584], ["Al", 0.0562, 0.5668, 0.5031], ["O", 0.6235, 0.2193, 0.252], ["O", 0.7911, 0.7995, 0.4468], ["Mg", 0.6664, 0.5389, 0.4692], ["Al", 0.8474, 0.7237, 0.5687], ["O", 0.1876, 0.9228, 0.947], ["O", 0.1374, 0.616, 0.3835], ["O", 0.5539, 0.9747, 0.3457], ["Mg", 0.1724, 0.1739, 0.239], ["Mg", 0.8266, 0.9773, 0.4652], ["Mg", 0.7697, 0.134, 0.9291], ["O", 0.104, 0.7913, 0.1918], ["Al", 0.3094, 0.9792, 0.2792], ["Mg", 0.0926, 0.4981, 0.8751], ["Al", 0.3878, 0.5219, 0.276], ["O", 0.9807, 0.7914, 0.9658], ["Al", 0.7843, 0.5127, 0.7233], ["O", 0.7066, 0.6052, 0.3136], ["O", 0.7414, 0.1239, 0.7563], ["Mg", 0.8544, 0.441, 0.9625], ["O", 0.7497, 0.7685, 0.9214], ["O", 0.3847, 0.0716, 0.5591], ["Al", 0.0519, 0.9268, 0.2366], ["O", 0.6036, 0.0302, 0.1206], ["O", 0.9452, 0.0167, 0.5753], ["Mg", 0.7637, 0.9095, 0.7911], ["O", 0.4825, 0.6128, 0.2125], ["O", 0.3549, 0.5464, 0.6856], ["Al", 0.4968, 0.8469, 0.7244], ["Al", 0.3407, 0.3943, 0.8725], ["O", 0.3628, 0.2714, 0.9618], ["Mg", 0.2794, 0.7033, 0.4217], ["Al", 0.488, 0.9517, 0.057], ["O", 0.0083, 0.3762, 0.953], ["O", 0.9971, 0.1809, 0.2351], ["O", 0.7146, 0.3825, 0.4069], ["Mg", 0.0337, 0.3063, 0.1068], ["O", 0.1719, 0.3176, 0.343], ["O", 0.901, 0.2324, 0.4756], ["O", 0.5459, 0.4852, 0.5802], ["O", 0.2602, 0.5236, 0.2004], ["Mg", 0.5706, 0.3507, 0.3329], ["O", 0.9472, 0.9685, 0.1357], ["O", 0.5349, 0.8171, 0.0139], ["O", 0.439, 0.8238, 0.5873], ["O", 0.345, 0.3317, 0.5675], ["O", 0.9612, 0.2344, 0.7143], ["O", 0.4222, 0.3752, 0.2565], ["Mg", 0.5996, 0.4301, 0.9463], ["Mg", 0.738, 0.1973, 0.4031], ["O", 0.2357, 0.7149, 0.5825], ["O", 0.3686, 0.5481, 0.425], ["Mg", 0.3256, 0.2845, 0.3838], ["Mg", 0.0114, 0.9791, 0.9582], ["Mg", 0.2087, 0.2062, 0.9338], ["O", 0.6113, 0.2395, 0.9789], ["O", 0.4973, 0.2467, 0.4394], ["O", 0.7834, 0.5835, 0.5859], ["Mg", 0.1288, 0.4749, 0.2876], ["Mg", 0.8437, 0.3895, 0.5089], ["O", 0.6983, 0.0827, 0.5233], ["O", 0.1361, 0.4985, 0.609], ["O", 0.8421, 0.9854, 0.9195], ["O", 0.7861, 0.0491, 0.304], ["O", 0.8334, 0.2849, 0.8798], ["Mg", 0.4414, 0.688, 0.0684], ["O", 0.1884, 0.2637, 0.0992], ["Mg", 0.4484, 0.9349, 0.4671], ["Mg", 0.499, 0.1295, 0.3189], ["O", 0.2709, 0.111, 0.8014], ["Al", 0.7812, 0.7375, 0.3058], ["Al", 0.6128, 0.7227, 0.9254], ["O", 0.7314, 0.8376, 0.2022], ["O", 0.0492, 0.1438, 0.9344], ["Mg", 0.5091, 0.565, 0.7505], ["O", 0.1316, 0.1956, 0.575], ["O", 0.7543, 0.4796, 0.0923], ["Al", 0.9905, 0.159, 0.5783], ["O", 0.3548, 0.8705, 0.776], ["Al", 0.4003, 0.4789, 0.5573], ["Al", 0.2351, 0.5821, 0.0633], ["Mg", 0.0482, 0.8914, 0.5435], ["O", 0.9863, 0.4215, 0.2177], ["O", 0.3229, 0.4911, 0.987], ["Al", 0.8847, 0.0953, 0.1937], ["O", 0.5685, 0.5946, 0.9967], ["O", 0.9882, 0.7035, 0.5256], ["O", 0.5489, 0.7223, 0.7885], ["O", 0.0973, 0.5877, 0.0235], ["O", 0.8904, 0.5445, 0.8218], ["Mg", 0.8244, 0.8672, 0.0418]]}, "run_times": ["r²SCAN and HSE06 on the channel's crystal in our DFT code (8 atoms): 85 s on 16 vCPUs (Intel Xeon).", "melt, quench and vibrations of the glass with PET-MAD, 6 runs (132 atoms): 1,480 to 3,333 s each on 4 vCPUs (AMD EPYC, Intel Xeon).", "r²SCAN relaxation of the glass in our DFT code, 6 runs (132 atoms): 103 to 296 s each on 16 vCPUs (AMD EPYC).", "levels of the glass in our DFT code, once with HSE06 and twice with dielectric-dependent PBE0, 6 runs (132 atoms): 271 to 443 s each on 16 vCPUs (AMD EPYC).", "melt and quench of the insulator on the channel with PET-MAD, 10 runs (265 atoms): 565 to 5,473 s each on 16 vCPUs (AMD EPYC, Intel Xeon).", "r²SCAN relaxation of the stack in our DFT code, 10 runs (265 atoms): 177 to 570 s each on 16 vCPUs (AMD EPYC, Intel Xeon)."]}